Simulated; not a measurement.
{"material": "amorphous Mg₀.₇Si₀.₃O₁.₃ on Si", "family": "amorphous insulators on silicon, germanium and other cubic channels", "design": {"channel": "Si", "host": "Mg", "guest": "Si", "share": 0.3, "nitrogen": 0}, "what": "one periodic stack of amorphous Mg₀.₇Si₀.₃O₁.₃ and Si(001), with two interfaces", "formula": "Mg42O94Si106", "method": "A stack is periodic, with two abrupt interfaces on Si(001), and has no native oxide, interlayer, hydrogen or fixed charge. The insulator has just enough extra anions to take the electrons of the faces' cut bonds. The insulator was melted and quenched between the faces by the learned potential PET-MAD, with every mass set to 25 u, under restraints that keep the channel whole, its back bonds free of anions, the anions apart and the film unpolarised. Then r²SCAN relaxed it for up to about eight steps at one k-point, with the channel's inner planes held, and lined up the two sides by the potentials at their atoms. The insulator's edges are medians over 6 cells of the glass alone, which PET-MAD quenched and r²SCAN relaxed. They are from PBE0 with 1/ε∞ of exact exchange, in one snapshot of PET-MAD's zero-point and 300 K vibrations. The channel's edges are HSE06's at r²SCAN's lattice, with the valence edge raised as spin–orbit coupling raises r²SCAN's. The code is our DFT code, but for the channel's lattice and spin–orbit shift and the glass's ε∞, which are VASP's.", "check_against_measurements": {"summary": "This method failed its check, against internal photoemission from one group on 12 channels and photoemission from seven groups on silicon. Between channels, a change in the insulator's conduction edge over the channel's valence edge was 0.68 eV off (root mean square), where 0.5 was allowed and predicting no change gives 0.70. A change of insulator was 0.69 eV off for electrons, against 0.64, and 0.87 for holes, against 0.92. Without silica, both were about twice as far off as predicting no change. Against internal photoemission, the conduction edges of insulators other than silica lay 0.5 eV too low on silicon, on average, and 0.5 eV too high on germanium. Barriers for holes were 0.7 eV too high on average, and Al₂O₃'s and HfO₂'s on silicon 0.9 to 2.3 eV too high. Nine of the alloy channels weren't compared, SiGe among them. The channel's gap, which the barrier for electrons subtracts, is unchecked, as are the density, the permittivity and the bonds.", "properties": {}}, "caveats": ["The potential feels no long-range field, and it sets where the ions near the interface end up, and so the interface's dipole. Melting eight pairs again in r²SCAN moved their mean barriers by up to 0.7 eV, and the standard errors leave that out.", "A stack has a gap if r²SCAN gives it over 0.3 eV at its one k-point. The others are averaged in, and the mean is unsound if they are the majority.", "By our own rule, a cell is partly crystallised if its cations' strongest Bragg peak is over half a perfect crystal's. Glassy ones have 0.15 to 0.4 of it, and some lie between.", "The hybrid's gaps of these glasses can miss those of real films by about 2 eV either way. Silica's is 9.9 eV against a measured 8.9 (Afanas'ev and Stesmans, 2000)."], "against_photoemission": "This very pair wasn't compared. In the check's MgO on Si, the insulator's conduction edge over the channel's valence edge is 0.80 eV below one group's measured value, and the barrier for holes is 0.31 eV above what follows from that group's gap of the insulator. This design may miss by another amount.", "this_stack": {"electron_barrier_ev": 1.527, "hole_barrier_ev": 4.381, "r2scan_gap_at_one_k_point_ev": 1.195}, "mean_of_all_stacks": {"electron_barrier_ev": 1.453, "hole_barrier_ev": 4.456, "percent_with_a_gap": 90.0}, "partly_crystallised": false, "strongest_bragg_peak_of_the_cations": 0.236, "mean_atom_of_the_channel_faces": {"bonds_to_insulator_anions": 2.0, "bonds_to_insulator_cations": 0.062, "bonds_along_the_face": 0.0, "share_with_under_four_bonds": 0.0}, "largest_force_left_ev_angstrom": 0.061, "quench_ps": 13.8, "structure_from_learned_potential": {"lattice_angstrom": [[10.88, 0.0, 0.0], [0.0, 10.88, 0.0], [0.0, 0.0, 32.551]], "sites_fractional": [["Si", 0.9838, 0.9733, 0.411], ["Si", 0.2859, 0.2631, 0.4195], ["Si", 0.0417, 0.5181, 0.4215], ["Si", 0.2614, 0.7142, 0.421], ["Si", 0.5263, 0.0269, 0.4235], ["Si", 0.7525, 0.2152, 0.4176], ["Si", 0.4956, 0.4674, 0.4166], ["Si", 0.7704, 0.7783, 0.4207], ["Si", 0.1334, 0.369, 0.3778], ["Si", 0.3877, 0.124, 0.3767], ["Si", 0.142, 0.8627, 0.3794], ["Si", 0.3883, 0.6122, 0.3746], ["Si", 0.64, 0.3629, 0.3773], ["Si", 0.8782, 0.1139, 0.3705], ["Si", 0.6241, 0.8777, 0.3787], ["Si", 0.8821, 0.6237, 0.3825], ["Si", 0.003, 0.2515, 0.3343], ["Si", 0.2535, 0.9999, 0.3364], ["Si", 0.0035, 0.7481, 0.3366], ["Si", 0.2511, 0.4977, 0.334], ["Si", 0.5053, 0.2512, 0.334], ["Si", 0.7441, 0.9949, 0.3325], ["Si", 0.5025, 0.7514, 0.3351], ["Si", 0.7557, 0.502, 0.3372], ["Si", 0.125, 0.125, 0.2925], ["Si", 0.375, 0.375, 0.2925], ["Si", 0.125, 0.625, 0.2925], ["Si", 0.375, 0.875, 0.2925], ["Si", 0.625, 0.125, 0.2925], ["Si", 0.875, 0.375, 0.2925], ["Si", 0.625, 0.625, 0.2925], ["Si", 0.875, 0.875, 0.2925], ["Si", 0.0, 0.0, 0.2507], ["Si", 0.25, 0.25, 0.2507], ["Si", 0.0, 0.5, 0.2507], ["Si", 0.25, 0.75, 0.2507], ["Si", 0.5, 0.0, 0.2507], ["Si", 0.75, 0.25, 0.2507], ["Si", 0.5, 0.5, 0.2507], ["Si", 0.75, 0.75, 0.2507], ["Si", 0.125, 0.375, 0.2089], ["Si", 0.375, 0.125, 0.2089], ["Si", 0.125, 0.875, 0.2089], ["Si", 0.375, 0.625, 0.2089], ["Si", 0.625, 0.375, 0.2089], ["Si", 0.875, 0.125, 0.2089], ["Si", 0.625, 0.875, 0.2089], ["Si", 0.875, 0.625, 0.2089], ["Si", 0.0, 0.25, 0.1671], ["Si", 0.25, 0.0, 0.1671], ["Si", 0.0, 0.75, 0.1671], ["Si", 0.25, 0.5, 0.1671], ["Si", 0.5, 0.25, 0.1671], ["Si", 0.75, 0.0, 0.1671], ["Si", 0.5, 0.75, 0.1671], ["Si", 0.75, 0.5, 0.1671], ["Si", 0.125, 0.125, 0.1253], ["Si", 0.375, 0.375, 0.1253], ["Si", 0.125, 0.625, 0.1253], ["Si", 0.375, 0.875, 0.1253], ["Si", 0.625, 0.125, 0.1253], ["Si", 0.875, 0.375, 0.1253], ["Si", 0.625, 0.625, 0.1253], ["Si", 0.875, 0.875, 0.1253], ["Si", 0.9991, 0.0048, 0.0833], ["Si", 0.2453, 0.2517, 0.0837], ["Si", 0.9983, 0.506, 0.0833], ["Si", 0.2512, 0.7487, 0.0822], ["Si", 0.4976, 0.0055, 0.0827], ["Si", 0.7463, 0.2532, 0.0832], ["Si", 0.4991, 0.5062, 0.0826], ["Si", 0.7478, 0.7529, 0.0821], ["Si", 0.1238, 0.3807, 0.0422], ["Si", 0.3698, 0.1321, 0.041], ["Si", 0.1259, 0.8791, 0.0425], ["Si", 0.3836, 0.6336, 0.0374], ["Si", 0.6243, 0.3821, 0.0413], ["Si", 0.8777, 0.1362, 0.0413], ["Si", 0.6272, 0.8867, 0.0403], ["Si", 0.8787, 0.633, 0.0399], ["Si", 0.9827, 0.2795, 0.9984], ["Si", 0.266, 0.9844, 0.0], ["Si", 0.9819, 0.7852, 0.9983], ["Si", 0.2657, 0.4871, 0.0016], ["Si", 0.4716, 0.2822, 0.0015], ["Si", 0.7682, 0.0004, 0.9995], ["Si", 0.4888, 0.7894, 0.9953], ["Si", 0.7687, 0.4907, 0.0002], ["O", 0.3314, 0.7926, 0.6473], ["Mg", 0.403, 0.4738, 0.8029], ["O", 0.1259, 0.9496, 0.5982], ["Mg", 0.1571, 0.8565, 0.9222], ["Mg", 0.1355, 0.3616, 0.6024], ["O", 0.2228, 0.0358, 0.7309], ["O", 0.4381, 0.4283, 0.7388], ["Mg", 0.8911, 0.9182, 0.9256], ["Si", 0.0529, 0.0628, 0.619], ["O", 0.5509, 0.5222, 0.4586], ["O", 0.6327, 0.2735, 0.7169], ["O", 0.5595, 0.8477, 0.6842], ["O", 0.2557, 0.2234, 0.8895], ["O", 0.6446, 0.1195, 0.4346], ["O", 0.2063, 0.0107, 0.9554], ["Mg", 0.4878, 0.075, 0.8565], ["Si", 0.9828, 0.2386, 0.5521], ["Mg", 0.3139, 0.9357, 0.6064], ["O", 0.0387, 0.9768, 0.8945], ["O", 0.3537, 0.4991, 0.8982], ["O", 0.4304, 0.664, 0.7166], ["O", 0.7413, 0.047, 0.9532], ["Mg", 0.4716, 0.2419, 0.5649], ["Mg", 0.6173, 0.6099, 0.8227], ["Mg", 0.3205, 0.7174, 0.7717], ["Mg", 0.3425, 0.0866, 0.4985], ["O", 0.7178, 0.5504, 0.9595], ["Si", 0.2337, 0.2092, 0.84], ["O", 0.566, 0.2707, 0.5154], ["O", 0.8827, 0.6955, 0.7465], ["Mg", 0.5388, 0.9642, 0.5542], ["Si", 0.2358, 0.5802, 0.9144], ["O", 0.0333, 0.6767, 0.6595], ["O", 0.8397, 0.8216, 0.5662], ["O", 0.0524, 0.4303, 0.6484], ["O", 0.9681, 0.9397, 0.5158], ["O", 0.8181, 0.4529, 0.7672], ["Si", 0.0706, 0.0254, 0.4966], ["O", 0.9403, 0.6888, 0.8399], ["Si", 0.2371, 0.1115, 0.6859], ["O", 0.8795, 0.5223, 0.6919], ["O", 0.7883, 0.2154, 0.8081], ["O", 0.8313, 0.2451, 0.4589], ["Mg", 0.7662, 0.71, 0.6035], ["O", 0.374, 0.8838, 0.9906], ["Mg", 0.4838, 0.7, 0.6544], ["Si", 0.4154, 0.4608, 0.6097], ["O", 0.4097, 0.8188, 0.5575], ["O", 0.7893, 0.85, 0.6648], ["Mg", 0.7944, 0.0058, 0.578], ["O", 0.9095, 0.0388, 0.6263], ["O", 0.0934, 0.1726, 0.8306], ["Mg", 0.6374, 0.4162, 0.7549], ["O", 0.6845, 0.0622, 0.6767], ["O", 0.9999, 0.928, 0.7153], ["Mg", 0.6682, 0.3043, 0.8483], ["O", 0.8704, 0.5713, 0.6116], ["O", 0.3829, 0.3746, 0.429], ["Si", 0.4785, 0.6879, 0.5698], ["Si", 0.6105, 0.8021, 0.9044], ["Mg", 0.3738, 0.0373, 0.7706], ["O", 0.0299, 0.4563, 0.824], ["O", 0.4383, 0.6563, 0.8165], ["O", 0.8742, 0.3843, 0.9852], ["O", 0.6749, 0.7565, 0.7937], ["O", 0.2459, 0.5293, 0.6947], ["O", 0.2351, 0.5544, 0.7841], ["Mg", 0.02, 0.8222, 0.5615], ["Si", 0.993, 0.5657, 0.8588], ["O", 0.5846, 0.7014, 0.6049], ["O", 0.5426, 0.7783, 0.9486], ["Mg", 0.5868, 0.7425, 0.7393], ["O", 0.0369, 0.0619, 0.4483], ["O", 0.0539, 0.1701, 0.5134], ["Mg", 0.8546, 0.7866, 0.7996], ["O", 0.8756, 0.8944, 0.9896], ["Si", 0.3898, 0.5256, 0.7044], ["Mg", 0.4057, 0.3157, 0.9115], ["Mg", 0.1225, 0.128, 0.9189], ["O", 0.1185, 0.695, 0.5338], ["Mg", 0.0208, 0.2615, 0.4607], ["Mg", 0.6556, 0.1855, 0.9253], ["Mg", 0.9282, 0.7722, 0.6954], ["O", 0.2044, 0.9673, 0.5034], ["O", 0.2083, 0.8001, 0.7259], ["O", 0.5254, 0.4082, 0.5821], ["Mg", 0.5296, 0.696, 0.4731], ["O", 0.0836, 0.3649, 0.7565], ["O", 0.0666, 0.1914, 0.5921], ["Mg", 0.5598, 0.4477, 0.518], ["Si", 0.6591, 0.9224, 0.6563], ["Mg", 0.8718, 0.0192, 0.6857], ["Mg", 0.0254, 0.0056, 0.8341], ["Mg", 0.4216, 0.6598, 0.8762], ["Mg", 0.5483, 0.862, 0.8136], ["O", 0.1449, 0.6232, 0.4337], ["Mg", 0.141, 0.3857, 0.7], ["O", 0.6131, 0.0384, 0.8135], ["O", 0.1961, 0.5398, 0.9608], ["O", 0.3389, 0.1128, 0.8225], ["O", 0.772, 0.2766, 0.8953], ["O", 0.8802, 0.8808, 0.4327], ["O", 0.0172, 0.4495, 0.4656], ["Mg", 0.7135, 0.1744, 0.5065], ["O", 0.2399, 0.209, 0.4627], ["O", 0.5833, 0.4344, 0.8133], ["Si", 0.152, 0.4371, 0.7937], ["O", 0.4322, 0.8689, 0.765], ["O", 0.7571, 0.8134, 0.9092], ["O", 0.6686, 0.5835, 0.7274], ["O", 0.0226, 0.2437, 0.9516], ["O", 0.2724, 0.2519, 0.6964], ["Si", 0.125, 0.9151, 0.7427], ["O", 0.3754, 0.5959, 0.5911], ["O", 0.5342, 0.629, 0.5287], ["O", 0.3086, 0.3602, 0.6074], ["O", 0.6047, 0.6635, 0.8819], ["Mg", 0.7735, 0.6261, 0.9107], ["O", 0.7053, 0.7591, 0.4656], ["O", 0.7469, 0.0653, 0.7474], ["Si", 0.636, 0.1262, 0.72], ["O", 0.8446, 0.1925, 0.5534], ["O", 0.1024, 0.1101, 0.6642], ["O", 0.1105, 0.912, 0.791], ["O", 0.281, 0.7234, 0.9099], ["Si", 0.9578, 0.5474, 0.6497], ["O", 0.4006, 0.0783, 0.5591], ["O", 0.335, 0.0356, 0.6597], ["O", 0.491, 0.0995, 0.7292], ["O", 0.8927, 0.5095, 0.8902], ["Si", 0.8164, 0.566, 0.7348], ["Mg", 0.2025, 0.6984, 0.6743], ["O", 0.461, 0.9919, 0.4658], ["Mg", 0.0553, 0.5345, 0.5189], ["O", 0.6328, 0.9536, 0.609], ["O", 0.1208, 0.5694, 0.8839], ["O", 0.259, 0.3464, 0.8163], ["O", 0.5156, 0.2344, 0.9577], ["Si", 0.7533, 0.0723, 0.7994], ["Mg", 0.4461, 0.2698, 0.7105], ["Mg", 0.2601, 0.7928, 0.5141], ["O", 0.8556, 0.972, 0.8131], ["O", 0.3633, 0.3809, 0.9849], ["O", 0.6922, 0.0023, 0.5263], ["O", 0.4571, 0.497, 0.6587], ["Mg", 0.8961, 0.358, 0.9222], ["O", 0.0235, 0.77, 0.9509], ["O", 0.5291, 0.8936, 0.8753], ["Mg", 0.3793, 0.888, 0.6984], ["Mg", 0.7986, 0.8683, 0.5074], ["Mg", 0.925, 0.3293, 0.7916], ["O", 0.3436, 0.7396, 0.4624], ["O", 0.5324, 0.2262, 0.8788], ["O", 0.0302, 0.3812, 0.5515]]}, "structure_after_r2scan": {"lattice_angstrom": [[10.88, 0.0, 0.0], [0.0, 10.88, 0.0], [0.0, 0.0, 32.551]], "sites_fractional": [["Si", 0.9786, 0.9707, 0.4098], ["Si", 0.2794, 0.2681, 0.4177], ["Si", 0.0363, 0.5169, 0.421], ["Si", 0.2533, 0.7147, 0.4201], ["Si", 0.5229, 0.0263, 0.4212], ["Si", 0.7498, 0.2129, 0.4171], ["Si", 0.4889, 0.4694, 0.4164], ["Si", 0.7645, 0.7772, 0.4194], ["Si", 0.13, 0.3724, 0.3766], ["Si", 0.3847, 0.1272, 0.3763], ["Si", 0.1393, 0.8637, 0.379], ["Si", 0.3838, 0.6134, 0.3744], ["Si", 0.6372, 0.364, 0.3785], ["Si", 0.8757, 0.1138, 0.3698], ["Si", 0.6213, 0.8775, 0.3774], ["Si", 0.8778, 0.6224, 0.3826], ["Si", 0.0018, 0.2509, 0.3338], ["Si", 0.2528, 0.0002, 0.336], ["Si", 0.0016, 0.747, 0.3365], ["Si", 0.25, 0.4984, 0.3332], ["Si", 0.5051, 0.252, 0.334], ["Si", 0.743, 0.994, 0.3318], ["Si", 0.5005, 0.7502, 0.3345], ["Si", 0.7534, 0.5004, 0.337], ["Si", 0.125, 0.125, 0.2925], ["Si", 0.375, 0.375, 0.2925], ["Si", 0.125, 0.625, 0.2925], ["Si", 0.375, 0.875, 0.2925], ["Si", 0.625, 0.125, 0.2925], ["Si", 0.875, 0.375, 0.2925], ["Si", 0.625, 0.625, 0.2925], ["Si", 0.875, 0.875, 0.2925], ["Si", 0.0, 0.0, 0.2507], ["Si", 0.25, 0.25, 0.2507], ["Si", 0.0, 0.5, 0.2507], ["Si", 0.25, 0.75, 0.2507], ["Si", 0.5, 0.0, 0.2507], ["Si", 0.75, 0.25, 0.2507], ["Si", 0.5, 0.5, 0.2507], ["Si", 0.75, 0.75, 0.2507], ["Si", 0.125, 0.375, 0.2089], ["Si", 0.375, 0.125, 0.2089], ["Si", 0.125, 0.875, 0.2089], ["Si", 0.375, 0.625, 0.2089], ["Si", 0.625, 0.375, 0.2089], ["Si", 0.875, 0.125, 0.2089], ["Si", 0.625, 0.875, 0.2089], ["Si", 0.875, 0.625, 0.2089], ["Si", 0.0, 0.25, 0.1671], ["Si", 0.25, 0.0, 0.1671], ["Si", 0.0, 0.75, 0.1671], ["Si", 0.25, 0.5, 0.1671], ["Si", 0.5, 0.25, 0.1671], ["Si", 0.75, 0.0, 0.1671], ["Si", 0.5, 0.75, 0.1671], ["Si", 0.75, 0.5, 0.1671], ["Si", 0.125, 0.125, 0.1253], ["Si", 0.375, 0.375, 0.1253], ["Si", 0.125, 0.625, 0.1253], ["Si", 0.375, 0.875, 0.1253], ["Si", 0.625, 0.125, 0.1253], ["Si", 0.875, 0.375, 0.1253], ["Si", 0.625, 0.625, 0.1253], ["Si", 0.875, 0.875, 0.1253], ["Si", 0.9984, 0.0039, 0.0834], ["Si", 0.2439, 0.2515, 0.0839], ["Si", 0.997, 0.5055, 0.0836], ["Si", 0.25, 0.7487, 0.0826], ["Si", 0.4958, 0.0051, 0.0829], ["Si", 0.745, 0.2534, 0.0835], ["Si", 0.4983, 0.5054, 0.0829], ["Si", 0.7467, 0.7526, 0.0827], ["Si", 0.119, 0.3778, 0.0424], ["Si", 0.3643, 0.1281, 0.0411], ["Si", 0.1213, 0.8746, 0.0424], ["Si", 0.3787, 0.6304, 0.0381], ["Si", 0.6196, 0.3787, 0.0412], ["Si", 0.8736, 0.1331, 0.0418], ["Si", 0.6225, 0.8822, 0.0408], ["Si", 0.8739, 0.6297, 0.0405], ["Si", 0.9757, 0.2768, 0.9991], ["Si", 0.2604, 0.9792, 0.0002], ["Si", 0.9753, 0.7794, 0.999], ["Si", 0.2605, 0.4843, 0.0023], ["Si", 0.4649, 0.2784, 0.0023], ["Si", 0.7632, 0.9954, 0.0009], ["Si", 0.4818, 0.7843, 0.9968], ["Si", 0.7629, 0.4881, 0.0009], ["O", 0.307, 0.7663, 0.6516], ["Mg", 0.3878, 0.4595, 0.8041], ["O", 0.1017, 0.9361, 0.5989], ["Mg", 0.1433, 0.8481, 0.9227], ["Mg", 0.1029, 0.3567, 0.6046], ["O", 0.1986, 0.017, 0.7315], ["O", 0.4203, 0.4102, 0.7389], ["Mg", 0.8743, 0.9143, 0.9265], ["Si", 0.0304, 0.052, 0.6191], ["O", 0.5397, 0.5341, 0.4576], ["O", 0.6118, 0.2537, 0.7178], ["O", 0.5377, 0.8326, 0.6847], ["O", 0.2391, 0.2115, 0.8897], ["O", 0.6414, 0.1174, 0.4347], ["O", 0.1984, 0.0022, 0.9554], ["Mg", 0.4675, 0.0633, 0.8583], ["Si", 0.9681, 0.2289, 0.5518], ["Mg", 0.2797, 0.8964, 0.6117], ["O", 0.0238, 0.9697, 0.8957], ["O", 0.3383, 0.4876, 0.8976], ["O", 0.409, 0.6482, 0.7194], ["O", 0.7327, 0.0389, 0.9542], ["Mg", 0.4831, 0.2445, 0.5548], ["Mg", 0.6026, 0.5976, 0.8221], ["Mg", 0.3011, 0.7015, 0.7736], ["Mg", 0.3261, 0.081, 0.493], ["O", 0.7133, 0.5462, 0.9596], ["Si", 0.2149, 0.1967, 0.8405], ["O", 0.5873, 0.2942, 0.5115], ["O", 0.864, 0.6775, 0.7488], ["Mg", 0.5166, 0.9659, 0.5536], ["Si", 0.2205, 0.5689, 0.9139], ["O", 0.0132, 0.6614, 0.6609], ["O", 0.8171, 0.8163, 0.5654], ["O", 0.0163, 0.4148, 0.6524], ["O", 0.9515, 0.935, 0.5157], ["O", 0.8072, 0.4289, 0.762], ["Si", 0.0558, 0.0192, 0.4967], ["O", 0.9271, 0.677, 0.841], ["Si", 0.2146, 0.0909, 0.6863], ["O", 0.8314, 0.5356, 0.6869], ["O", 0.7685, 0.2026, 0.8078], ["O", 0.8319, 0.24, 0.458], ["Mg", 0.7493, 0.7033, 0.6034], ["O", 0.3706, 0.8818, 0.9899], ["Mg", 0.4648, 0.6832, 0.6558], ["Si", 0.3879, 0.4573, 0.6097], ["O", 0.3862, 0.8197, 0.5619], ["O", 0.7661, 0.8323, 0.6625], ["Mg", 0.7722, 1.0, 0.5779], ["O", 0.8867, 0.0286, 0.6259], ["O", 0.0741, 0.1635, 0.8303], ["Mg", 0.622, 0.3951, 0.7559], ["O", 0.6644, 0.0434, 0.6778], ["O", 0.9762, 0.9075, 0.7154], ["Mg", 0.6532, 0.2915, 0.8493], ["O", 0.86, 0.565, 0.6074], ["O", 0.3786, 0.3752, 0.4306], ["Si", 0.4609, 0.6888, 0.5709], ["Si", 0.5959, 0.791, 0.9052], ["Mg", 0.351, 0.021, 0.7715], ["O", 0.0127, 0.4436, 0.8233], ["O", 0.4238, 0.6415, 0.817], ["O", 0.8674, 0.3808, 0.9857], ["O", 0.6584, 0.7489, 0.7951], ["O", 0.227, 0.5093, 0.6968], ["O", 0.2191, 0.5398, 0.7852], ["Mg", 0.9966, 0.8139, 0.5606], ["Si", 0.977, 0.5508, 0.8587], ["O", 0.5665, 0.6957, 0.6065], ["O", 0.5323, 0.7645, 0.9498], ["Mg", 0.5631, 0.7304, 0.7421], ["O", 0.0279, 0.0559, 0.4485], ["O", 0.0436, 0.1635, 0.5138], ["Mg", 0.8391, 0.7757, 0.8007], ["O", 0.8713, 0.8908, 0.9903], ["Si", 0.3714, 0.5102, 0.7055], ["Mg", 0.3907, 0.3057, 0.9123], ["Mg", 0.1087, 0.1187, 0.9208], ["O", 0.0988, 0.6893, 0.5338], ["Mg", 0.0232, 0.2575, 0.46], ["Mg", 0.6418, 0.1729, 0.926], ["Mg", 0.9002, 0.7513, 0.6959], ["O", 0.1897, 0.9612, 0.5032], ["O", 0.1857, 0.782, 0.7291], ["O", 0.4941, 0.402, 0.5812], ["Mg", 0.5163, 0.7078, 0.4715], ["O", 0.0693, 0.348, 0.7567], ["O", 0.0477, 0.1811, 0.5929], ["Mg", 0.5557, 0.4644, 0.5147], ["Si", 0.6354, 0.9071, 0.6556], ["Mg", 0.8518, 0.9998, 0.6843], ["Mg", 0.0048, 0.9967, 0.8356], ["Mg", 0.4081, 0.6482, 0.8767], ["Mg", 0.5302, 0.8506, 0.8153], ["O", 0.1378, 0.6237, 0.4331], ["Mg", 0.1236, 0.3658, 0.6997], ["O", 0.5921, 0.0273, 0.8153], ["O", 0.1894, 0.5355, 0.9614], ["O", 0.3179, 0.0971, 0.8235], ["O", 0.7594, 0.2605, 0.8956], ["O", 0.8745, 0.8789, 0.4311], ["O", 0.0127, 0.4471, 0.4651], ["Mg", 0.7112, 0.1719, 0.5037], ["O", 0.2234, 0.2122, 0.4599], ["O", 0.5693, 0.4203, 0.8139], ["Si", 0.1358, 0.4222, 0.7936], ["O", 0.4124, 0.8535, 0.7667], ["O", 0.7425, 0.8074, 0.9088], ["O", 0.6434, 0.5693, 0.7345], ["O", 0.0124, 0.238, 0.9521], ["O", 0.2536, 0.2302, 0.6966], ["Si", 0.0998, 0.8975, 0.7439], ["O", 0.3579, 0.594, 0.59], ["O", 0.5198, 0.6423, 0.5285], ["O", 0.2705, 0.3729, 0.6128], ["O", 0.5919, 0.6533, 0.8821], ["Mg", 0.7648, 0.621, 0.9103], ["O", 0.6964, 0.7606, 0.4643], ["O", 0.7234, 0.0458, 0.7491], ["Si", 0.6145, 0.1063, 0.7209], ["O", 0.8311, 0.1809, 0.553], ["O", 0.0791, 0.0943, 0.6649], ["O", 0.0824, 0.8993, 0.792], ["O", 0.2617, 0.7125, 0.907], ["Si", 0.9314, 0.5385, 0.6491], ["O", 0.3988, 0.0953, 0.5481], ["O", 0.309, 0.0103, 0.6603], ["O", 0.4688, 0.08, 0.7295], ["O", 0.8722, 0.4945, 0.8884], ["Si", 0.7925, 0.5528, 0.7351], ["Mg", 0.1788, 0.6758, 0.6789], ["O", 0.4512, 0.9865, 0.4621], ["Mg", 0.0383, 0.5272, 0.5196], ["O", 0.6086, 0.9469, 0.6091], ["O", 0.1021, 0.5477, 0.8855], ["O", 0.2428, 0.3322, 0.8167], ["O", 0.5051, 0.2284, 0.9581], ["Si", 0.7322, 0.0589, 0.8007], ["Mg", 0.4257, 0.2515, 0.7111], ["Mg", 0.2392, 0.7867, 0.5136], ["O", 0.8347, 0.961, 0.8155], ["O", 0.358, 0.3784, 0.9856], ["O", 0.6732, 0.0018, 0.5262], ["O", 0.4379, 0.4922, 0.6588], ["Mg", 0.8802, 0.3471, 0.9228], ["O", 0.0122, 0.7594, 0.9513], ["O", 0.5092, 0.8805, 0.8769], ["Mg", 0.3569, 0.8668, 0.7008], ["Mg", 0.7797, 0.8679, 0.507], ["Mg", 0.9106, 0.3115, 0.7914], ["O", 0.3299, 0.7411, 0.4627], ["O", 0.516, 0.2148, 0.8794], ["O", 0.0109, 0.3726, 0.5517]]}, "definitions": "The barrier for holes is the channel's valence edge less the insulator's, and that for electrons is the insulator's conduction edge less the channel's. By our own rule, the glass's valence edge passes over one filled level for every 20 anions, which in oxides usually puts it 0.2 to 0.7 eV under the highest, and with nitrogen can put it further. Its conduction edge passes over up to as many empty levels that are spread over fewer than ten atoms.", "run_times": ["r²SCAN and HSE06 on the channel's crystal in our DFT code (8 atoms): 26 s on 16 vCPUs (Intel Xeon).", "melt, quench and vibrations of the glass with PET-MAD, 6 runs (124 atoms): 2,793 to 3,827 s each on 4 vCPUs (AMD EPYC).", "r²SCAN relaxation of the glass in our DFT code, 6 runs (124 atoms): 147 to 289 s each on 16 vCPUs (AMD EPYC, Intel Xeon).", "levels of the glass in our DFT code, once with HSE06 and twice with dielectric-dependent PBE0, 6 runs (124 atoms): 283 to 440 s each on 16 vCPUs (AMD EPYC, Intel Xeon).", "melt and quench of the insulator on the channel with PET-MAD, 10 runs (242 atoms): 721 to 1,336 s each on 16 vCPUs (AMD EPYC, Intel Xeon).", "r²SCAN relaxation of the stack in our DFT code, 10 runs (242 atoms): 90 to 285 s each on 16 vCPUs (AMD EPYC, Intel Xeon)."]}